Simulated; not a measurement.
{"step": "Al(N(CH3)2)3* → Al(N(CH3)2)2* + N(CH3)2*", "covered_by": "CO*, 14 in the cell, or 8.5 a nm²", "face": "NiAl(110)", "about": "Part of a network of reactions for the thermal atomic layer deposition of NiAl on itself. The slab was cut from the crystal at rev-vdW-DF2's lattice (a = 2.881 Å), and is 6.2 Å thick, with its lowest 50% of atoms held and Al and Ni outermost. In rev-vdW-DF2 it had the lowest surface energy of 8 endings of 5 low-index faces that aren't polar, each in its smallest cell, at chemical potentials midway between those of the film's equilibria with its two neighbouring solids. In rev-vdW-DF2's tests of this slab with Cl, CO and an adatom, a finer k-mesh than the energies' moved an energy of adsorption by up to 0.02 eV (1.2%), a wider cell (where the site was the same) by 0.01 eV (1.1%), and more held layers by 0.04 eV (2.9%), where the percentages are of those energies' mean size.", "method": "Plane-wave PAW DFT in our DFT code. rev-vdW-DF2 made the structures and vibrations, from starts that learned potentials proposed, and r²SCAN+rVV10, optB88-vdW and RPBE are single points on those structures. optB88-vdW is close kin to rev-vdW-DF2, so their agreement shows little. RPBE has no dispersion, so it binds large fragments too weakly, to the slab and to each other. A star marks what is adsorbed. Energies are electronic, with no zero-point energy unless they say so. PET-MAD ran with D3 dispersion. The slab is Al56Ni56, with its lowest 56 atoms held, in a cell of 1.64 nm² by 27.5 Å, with a dipole correction. Its k-mesh is 2×2 shifted for structures and 3×3 for energies, which are extrapolated from a Gaussian smearing of 0.2 eV. Each energy had a search for lower electronic states. rev-vdW-DF2's also tested for a magnet, and the other methods have spin only where it found one. In a bond or a structure the slab's atoms are marked (s) and the layer's (l), and z is from the slab's highest atom under the layer alone. Atoms count as bonded within 1.22 times the sum of their covalent radii plus 0.1 Å, and hollows of different stacking aren't told apart. Wavenumbers are with the slab held still, so by the reduced mass the stretch of a bond to one of its atoms is too low, by up to about half where that atom is much the lighter. The layer is held still too, so the stretch of a heavy atom's bond to one of its light atoms can be several times too low. The layer's copies are spectators, and whatever the equation names is added to them. Every structure has that same count, which stay whole on the slab but are arranged anew, and its energy is taken against the layer alone, as its own search arranged it, which needn't be the lowest way. What is added can squeeze the spectators into the rest of a small cell, which can cost more than on a wide face at this coverage. Only a metal atom that is added, bare or in a complex, may bond to spectators, and not if one of its ligands is their like. Any other bond to one counts as another species, and so as another step. Whether such a layer would form, or last at a process's temperature, isn't tested here. Each reactant and product is at its lowest found, in a cell of its own with the whole layer. But Al(N(CH3)2)3* was sought by landing the free molecule, so a lower form may lie behind a barrier. A path may pass through such a form, and the values still count from the given one.", "the_layer_alone_in_rev-vdW-DF2": {"copies_by_their_bonds": {"C to 1 Ni": 14}}, "search": "The learned potential PET-MAD began 18 scans and 40 guesses with the bonds half made, tried tops in 96 further arrangements of the spectators, and refined the lowest. DFT tried 1 of its lowest paths, and a lower one may exist. Moves between sites, of the spectators too, are taken to be faster than the step.", "known_errors": ["Against 15 barriers of small molecules on Ru, Rh, Ir and NiAl, derived from measurements (three are those of functionals that match molecular beams, one of them RPBE), the mean absolute error was 0.41 eV (46% of the mean size) in rev-vdW-DF2, 0.50 (55%) in r²SCAN+rVV10, 0.35 (39%) in optB88-vdW and 0.16 (18%) in RPBE. On average rev-vdW-DF2 put the 7 from the gas 0.56 eV (77%) too low, the 5 splittings on the surface 0.29 eV (31%) too low and the 3 recombinations 0.28 eV (22%) too high. In rev-vdW-DF2, 29 differences between them of over 0.2 eV (0.87 on average) were 58% off, and 86% had the right sign. So rev-vdW-DF2 missed our pass mark (0.2 eV and 25%, with differences under 50% off and 85% right in sign). RPBE met it. Trends between faces are barely tested. No measured case had a halogen, a precursor or a large ligand, or was on Mo or a silicide.", "In all 26 whole reactions that were checked against tabulated enthalpies (of metal halides, carbonyls and RuO₄), all four methods put the way from the gaseous precursor to the film too far uphill, by a mean 1.6 to 1.9 eV a molecule (47% to 57% of the mean size). Their spread doesn't show this error, and how it's shared among the steps is unknown.", "That check is of clean faces. Among spectators only two values were checked, water's binding among O on Ru and CO's barrier to burning among O on Rh (with 0.44 of a layer, against the measured 0.5), and the mean absolute error was 0.18 eV (20% of the mean size) in rev-vdW-DF2, 0.33 (37%) in r²SCAN+rVV10, 0.18 (21%) in optB88-vdW and 0.27 (30%) in RPBE. These are too few for a pass.", "A lower arrangement may exist. A fragment that is no step's reactant has seldom had such a start.", "Of 161 random states and tops on covered faces, a search twice as long from another seed found one lower by over 0.1 eV for 29 (18%), by 1.12 eV at most, and only a higher one for 25. It found one for 1 of the 2 that had none.", "In 14 random cases with no spin in the narrower cells, VASP's r²SCAN+rVV10 gave the saddles' heights over their two ends within 0.008 eV of this program's on average (1.0% of their mean size), and 0.04 eV at worst."], "outcome": "The top is a saddle that was converged on DFT's forces, with a negative curvature along its mode. DFT relaxations from its two sides gave the structures before and after it. Those could stop at 0.05 eV/Å, so either may be a shelf and no true minimum.", "top_above_the_reactants_eV": {"covered": {"rev-vdW-DF2": 0.89, "r²SCAN+rVV10": 1.04, "optB88-vdW": 0.78, "RPBE": 2.28, "range": "1.50 eV, 120% of their mean size (0.26 eV without RPBE)"}, "clean": {"rev-vdW-DF2": 0.69, "r²SCAN+rVV10": 0.75, "optB88-vdW": 0.71, "RPBE": 0.64}}, "top_above_the_free_molecule_eV": {"covered": {"rev-vdW-DF2": 0.23, "r²SCAN+rVV10": 0.35, "optB88-vdW": -0.16, "RPBE": 2.68, "range": "2.84 eV, 332% of their mean size (0.51 eV without RPBE)", "signs": "differ"}, "clean": {"rev-vdW-DF2": -1.88, "r²SCAN+rVV10": -2.01, "optB88-vdW": -1.98, "RPBE": -0.11}}, "rise_of_the_top_from_the_clean_face_eV": {"rev-vdW-DF2": 2.11, "r²SCAN+rVV10": 2.36, "optB88-vdW": 1.82, "RPBE": 2.79, "range": "0.97 eV, 43% of their mean size (0.54 eV without RPBE)", "signs": "agree"}, "rates": {"about": "By transition-state theory, at kT/h over the highest in free energy of the top and the two sides, with no tunnelling, diffusion or count of equivalent paths. Where two fragments meet, a constant is per site, and is to be multiplied by both coverages. The adsorbate's atoms vibrate harmonically on a rigid slab, with imaginary modes and those under 50 cm⁻¹ raised to that, which understates the entropy of what is loosely bound. They leave out the layer's own vibrations and the entropy of its arrangements. The products apart have no energy here, so no rise to them is counted.", "°C": [200, 300, 400], "forward": {"rev-vdW-DF2_zero_point_change_to_the_top_eV": 0.02, "rev-vdW-DF2_prefactor_over_the_top_at_300_°C_per_s": "1.6e+10", "log10_rate_constant_per_s": {"rev-vdW-DF2": [0.6, 2.2, 3.4], "r²SCAN+rVV10": [-1.1, 0.9, 2.2], "optB88-vdW": [1.8, 3.2, 4.2], "RPBE": [-14.2, -10.0, -7.0], "range": [16.0, 13.2, 11.2], "range_without_RPBE": [2.9, 2.3, 2.0]}}, "from_the_gas": {"about": "Of an ideal gas that is trapped at every collision, and then either leaves or takes this step, on 15 sites a nm². It assumes a free way to where the path begins, which may be a ready hole in the layer, so the real chance may be orders of magnitude lower.", "collisions_per_site_and_s_at_10_Pa": [6400.0, 5800.0, 5400.0], "log10_chance_per_collision_if_the_way_in_is_free": {"rev-vdW-DF2": [-10.0, -9.4, -8.9], "r²SCAN+rVV10": [-11.3, -10.4, -9.8], "optB88-vdW": [-5.8, -5.9, -6.0], "RPBE": [-36.1, -31.0, -27.3], "range": [30.3, 25.1, 21.3], "range_without_RPBE": [5.5, 4.5, 3.8]}}}, "in_rev-vdW-DF2": {"apart": {"Al(N(CH3)2)3*": "it lies clear of the slab"}, "along_the_path": {"before": {"eV_against_the_top_on_the_structures_mesh": -0.25, "parting_Al1–N6_Å": 2.04, "bonded": "N to 1 Al; Al to a spectator's O (×2)"}, "top": {"eV_against_the_top_on_the_structures_mesh": 0.0, "parting_Al1–N6_Å": 2.67, "bonded": "N to 1 Al; Al to a spectator's O (×2)"}, "after": {"eV_against_the_top_on_the_structures_mesh": -0.29, "parting_Al1–N6_Å": 3.75, "bonded": "N to 1 Al; Al to a spectator's O (×2)"}}, "at_the_top": {"bonds_to_the_slab_Å": {"N6–Al(s)": [1.91]}, "own_bonds_Å": {"C2–N6": 1.47, "N6–C7": 1.47, "Al1–N15": 1.84, "C11–N15": 1.45, "N15–C16": 1.45, "Al1–N24": 1.86, "C20–N24": 1.45, "N24–C25": 1.44}, "bader_charge_e": 0.68, "bader_charges_e": {"Al1": 2.48, "C2": 0.3, "N6": -1.36, "C7": 0.31, "C11": 0.35, "N15": -1.29, "C16": 0.35, "C20": 0.35, "N24": -1.24, "C25": 0.35}, "work_function_eV": {"the_layer_alone": 5.54, "with_it": 4.67}, "moment_of_the_cell_μB": 0.55, "wavenumbers_cm-1": "115i 50 73 80 102 110 121 137 161 173 193 196 206 215 221 231 234 243 247 259 300 322 332 357 370 405 420 475 563 590 895 951 967 1022 1040 1048 1057 1064 1065 1091 1102 1104 1112 1158 1162 1202 1223 1234 1381 1387 1392 1400 1407 1409 1410 1414 1419 1425 1426 1430 1437 1440 1455 1459 1462 1477 2828 2835 2838 2848 2865 2868 2878 2904 2907 2930 2952 2986 2999 3009 3010 3021 3037 3055", "to_the_nearest_spectators_Å": ["Al1–O(l) 1.83", "Al1–O(l) 1.88", "H8–O(l) 2.32"], "structure_Å": "Al1 0.00 0.00 3.75; C2 -2.54 2.17 3.63; H3 -2.37 1.75 4.63; H4 -2.92 3.20 3.76; H5 -3.31 1.56 3.15; N6 -1.29 2.15 2.85; C7 -0.30 3.03 3.49; H8 -0.73 4.00 3.79; H9 0.55 3.21 2.83; H10 0.10 2.58 4.43; C11 -0.71 0.72 6.44; H12 -0.53 0.00 7.26; H13 -1.49 1.42 6.80; H14 0.22 1.29 6.29; N15 -1.11 0.05 5.22; C16 -2.26 -0.81 5.43; H17 -3.18 -0.22 5.62; H18 -2.10 -1.45 6.32; H19 -2.44 -1.45 4.56; C20 1.27 -1.87 5.51; H21 0.33 -2.39 5.29; H22 2.10 -2.60 5.38; H23 1.26 -1.59 6.59; N24 1.46 -0.73 4.65; C25 2.71 -0.05 4.92; H26 3.57 -0.75 4.83; H27 2.87 0.79 4.24; H28 2.74 0.33 5.97; Al(s) -1.55 2.32 0.96; O(l) -0.87 -1.02 2.51; O(l) 1.18 0.71 2.47; O(l) -2.12 5.57 2.79"}}, "notes": ["Al(N(CH3)2)3* is bound differently on the clean face (Al to 2 Al and 1 Ni; N to 1 Al (×2)), so the two faces' values are of unlike states.", "The two faces' tops are bound in unlike ways, so their difference includes a change of path.", "In RPBE the reactant lies above the free molecule at this structure, so barriers and rates from that state mean little there."], "doubts": ["The barrier to getting through the layer from the gas has no estimate here, and may be what limits this step."], "notes_on_the_results": {"doubts": ["The top, with the layer, moves an atom of the slab by about 1.09 Å, so it doesn't simply lie on the face as that was cut."]}, "run_times": ["a search for a fragment's layers with the learned potential PET-MAD (168 atoms): 5,834 s on 16 vCPUs (AMD EPYC).", "anneals by molecular dynamics, and relaxations with a learned potential, and not DFT (140 atoms): 83 s on one shared H100.", "relaxations with a learned potential, and not DFT (140 atoms): 2 s on one shared H100.", "rev-vdW-DF2 relaxation of a slab in our DFT code, 5 runs (140 atoms): 218 to 647 s each on 16 vCPUs (AMD EPYC, Intel Xeon).", "rev-vdW-DF2 single point on a slab in our DFT code, with a search for lower electronic states, 4 runs (140 to 168 atoms): 43 to 1,273 s each on 16 vCPUs (AMD EPYC, Intel Xeon).", "a search for a fragment's poses with the learned potential PET-MAD (140 atoms): 2,565 s on 16 vCPUs (AMD EPYC).", "a search for a step's saddles with the learned potential PET-MAD, 2 runs (140 to 168 atoms): 1,501 to 4,898 s each on 16 vCPUs (AMD EPYC).", "a search for a fragment's poses among spectators with the learned potential PET-MAD (168 atoms): 1,339 s on 16 vCPUs (Intel Xeon).", "rev-vdW-DF2 search for a saddle and its ends in our DFT code, with the learned potential PET-MAD choosing the steps (168 atoms): 2,079 s on 16 vCPUs (Intel Xeon).", "r²SCAN+rVV10 single point on a slab in our DFT code, with a search for lower electronic states (140 atoms): 261 s on 16 vCPUs (AMD EPYC).", "optB88-vdW single point on a slab in our DFT code, with a search for lower electronic states (140 atoms): 209 s on 16 vCPUs (Intel Xeon).", "RPBE single point on a slab in our DFT code, with a search for lower electronic states (140 atoms): 112 s on 16 vCPUs (Intel Xeon).", "r²SCAN+rVV10 single point on a slab in our DFT code, with a search for lower electronic states (168 atoms): 266 s on 32 vCPUs (AMD EPYC).", "optB88-vdW single point on a slab in our DFT code, with a search for lower electronic states (168 atoms): 322 s on 32 vCPUs (Intel Xeon).", "RPBE single point on a slab in our DFT code, with a search for lower electronic states (168 atoms): 171 s on 32 vCPUs (AMD EPYC).", "rev-vdW-DF2 force constants of an adsorbate by finite differences in our DFT code, 5 runs (168 atoms): 847 to 4,274 s each on 16 vCPUs (AMD EPYC, Intel Xeon)."]}